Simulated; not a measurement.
{"formula": "YPdAu2", "space_group": "Pmmn", "property": "surface energy and work function", "of": {"face": "(0 1 0)", "terminations": ["2 Au, with YPd at 1.41 Å beneath it as cut", "YPd, with 2 Au at 1.41 Å beneath it as cut"]}, "method": {"name": "r²SCAN on a slab", "program": "dft", "known_error": "In our r²SCAN tests, work functions were 0.2 eV too low on average and up to 0.7 (37 faces of 16 crystals), and five elements' mean surface energies within 21% of measurement; compounds' are untested."}, "notes": ["The surface stress is rough: in our test on one face of a metal, it went from 0.8 to 1.9 N/m with the mesh and the thickness.", "The cut breaks 15.0 Pd–Au (2.93 to 3.08 Å), 15.0 Y–Au (2.96 to 3.07 Å), 7.5 Au–Au (2.80 to 2.85 Å) and 7.5 Y–Pd (2.83 Å) bonds per nm², for the two new faces together.", "The slab's two sides differ, so its energy and stress are their means, and any pair of numbers is in the order of the terminations.", "The slab is bare and stoichiometric. A learned potential (PET-OMat) chose its cut and starting positions, from which r²SCAN relaxed it, with its middle held. A reconstruction may have been missed, and no other thickness was tried.", "The values leave out spin–orbit coupling."], "values": {"mean_surface_energy_J_per_m2": 1.36, "work_function_eV": [4.97, 2.91], "mean_tensile_surface_stress_averaged_over_directions_N_per_m": 1.9, "outer_atoms_move_out_from_slab_middle_A": [{"Au": -0.09}, {"Y": -0.09, "Pd": -0.09}]}, "structure": {"origin_choice": 2, "cell": {"a": 5.005, "b": 5.655, "c": 5.317}, "sites": [["Y", "2a", 0.25, 0.25, 0.1502], ["Pd", "2b", 0.25, 0.75, 0.1769], ["Au", "4e", 0.25, 0.5023, 0.662]], "relaxed_in": "r²SCAN", "starting_structure": "a calculated one, made by putting other elements into a structure from the Materials Project or the Crystallography Open Database and relaxing it with the learned potential PET-OMat", "slab": {"atoms": 24, "thickness_A": 17.0, "surface_cell": {"a": 5.0, "b": 5.32, "gamma": 90.0}}}, "ground_state": {"method": "r²SCAN", "program": "dft", "energy_above_hull_meV_per_atom": 3, "magnetic_order": "none"}, "notes_on_the_results": {"notes": ["Another cut of this face gives 1.31 J/m²."]}, "run_times": {"this_property": ["The learned potential PET-OMat, first guess at the structure, which DFT may not use (8 atoms): 7 s on 4 vCPUs (Intel Xeon).", "The learned potential PET-OMat, screening and relaxations of candidate slabs, 3 runs (at most 112 atoms): from 34 s (1 face) to 76 s (13 faces) on 16 vCPUs, summing to 2.6 min.", "r²SCAN relaxation in a fixed cell (24 atoms, 56 k-points, cell with vacuum, 4 steps): 85 s on 4 vCPUs (Intel Xeon 6975P-C).", "r²SCAN relaxation in a fixed cell, 3 runs (cell with vacuum): from 47 s (24 atoms, 49 k-points, 4 steps) to 1.9 min (24 atoms, 56 k-points, 5 steps) on 16 vCPUs (Intel Xeon), summing to 3.9 min.", "r²SCAN single point, 3 runs: from 41 s (8 atoms, 1,430 k-points) to 1.8 min (24 atoms, 110 k-points, cell with vacuum) on 4 vCPUs, summing to 3.4 min.", "r²SCAN single point, 5 runs: from 16 s (8 atoms, 1,452 k-points) to 78 s (24 atoms, 121 k-points, cell with vacuum) on 16 vCPUs (Intel Xeon), summing to 4.6 min.", "Together these used 3.3 vCPU-hours.", "These runs were for 4 cuts of its faces together."]}}